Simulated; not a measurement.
{"formula": "GdAlO3", "space_group": "Pm-3m", "property": "band gap", "method": {"name": "HSE06, without phonons or spin–orbit coupling", "program": "dft"}, "notes": ["Whether the gap is direct is judged in the zone of the magnetic cell, which is twice as large as the crystal's primitive cell and folds its bands.", "HSE06 with spin–orbit coupling isn't set up here for magnets.", "The remaining notes are on the crystal's structure and ground state.", "r²SCAN can choose the wrong magnetic order, or give one to a crystal that really has none."], "values": {"band_gap_eV": 4.52, "gap_type": "direct", "least_direct_gap_eV": 4.52, "band_gap_with_spin_orbit_eV": null}, "measured": ["Measured on GdAlO3 (Pnma): optical gap 7.08 eV (host exciton energy)."], "structure": {"cell": {"a": 3.705}, "sites": [["Gd", "1a", 0, 0, 0], ["Al", "1b", 0.5, 0.5, 0.5], ["O", "3c", 0, 0.5, 0.5]], "relaxed_in": "r²SCAN", "starting_structure": "a calculated one from the Materials Project"}, "ground_state": {"method": "r²SCAN", "program": "dft", "energy_above_hull_meV_per_atom": 70, "band_gap_eV": 3.42, "magnetic_order": "antiferromagnetic"}, "notes_on_the_results": {"notes": ["The remaining notes are on the crystal's structure and ground state.", "The crystal lies 70 meV per atom above another structure of this formula, a measured one (COD 2014561) in space group Pnma."], "on_the_method": {"known_error": "In our tests on crystals other than halides to which it gave 4 to 6 eV, HSE06 missed 14 measured band gaps by 0.4 eV on average, nearly always too narrow, and 28 edges of absorption by as much, either way."}}, "run_times": {"this_property": ["HSE06 single point with band energies (10 atoms, 4×4×4 k-mesh, bands at 2 k-points, spin-polarised): 12 s on 16 vCPUs (AMD EPYC)."]}}